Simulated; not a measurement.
{"formula": "Y6PdBi2", "space_group": "P-62m", "property": "magnetic ground state among collinear orders", "method": {"name": "r²SCAN+rVV10", "program": "dft", "known_error": "On metals with no moment on V to Ni or in an f shell in our tests, it told rightly whether a magnet has a net moment or is an antiferromagnet in 4 of 7, gave moments to 7 of 18 that have no magnetic order, and made weak magnets' moments several times too large. Its competing phases and elements may have used any of our builds. Put on one zero, their energies agreed within 0.13 meV per atom in nine of ten, but about one magnetic run in fifty ended in another state."}, "notes": ["The moments are spins alone, and a site's is that within a sphere whose radius is about 0.4 of its atom's shortest bond.", "A label such as Y1 counts that element's sites, in the structure's order.", "The values with spin–orbit coupling rest on a further run, with no atom moved and the spins started along c. All the others leave it out.", "The polarisation is averaged over about 0.1 eV.", "r²SCAN+rVV10 can give a metal moments that are too large, or that the real one lacks, and can choose the wrong order."], "caution": "Some of these results are doubtful; see the notes after them.", "values": {"magnetic_order": "ferromagnetic", "kind_of_order_is_decided_in_this_method": true, "net_moment_μB_per_formula_unit": 4.47, "magnetisation_T": 0.2, "site_moments_μB": {"Y1": 0.39, "Y2": 0.23, "Pd": 0.1, "Bi": -0.03}, "spin_polarisation_at_fermi_level_percent": 24, "with_spin_orbit": {"sizes_of_spin_moments_μB": {"Y": {"from": 0.24, "to": 0.4}}, "net_spin_moment_μB_per_formula_unit": 4.58}, "without_it_on_the_same_k_points": {"sizes_of_spin_moments_μB": {"Y": {"from": 0.24, "to": 0.4}}, "net_spin_moment_μB_per_formula_unit": 4.56}, "list_of_orders": [{"order": "parallel spins", "energy_meV_per_magnetic_atom": 0}, {"order": "spins opposed in 2/3 of the Y2–Y2 pairs at 5.66 Å (0.2 μB on only 2/3 of the Y)", "energy_meV_per_magnetic_atom": 18.4}, {"order": "spins opposed in 2/3 of the Y1–Y1 pairs at 4.44 Å (0.2 μB on only half of the Y)", "energy_meV_per_magnetic_atom": 31}]}, "structure": {"cell": {"a": 8.427, "c": 4.138}, "sites": [["Y", "3f", 0.4033, 0, 0], ["Y", "3g", 0.759, 0, 0.5], ["Pd", "1a", 0, 0, 0], ["Bi", "2d", "1/3", "2/3", 0.5]], "relaxed_in": "r²SCAN+rVV10", "starting_structure": "a calculated one from the Alexandria database"}, "ground_state": {"method": "r²SCAN+rVV10", "program": "dft", "energy_above_hull_meV_per_atom": 0}, "notes_on_the_results": {"notes": ["By their coarse meshes of k-points, the list's energies can be several meV off.", "This is the lowest state found from seven collinear starts. The list's distances and energies, per Y, are from rougher runs with fewer k-points, on the structure relaxed from parallel spins. With the two compared states relaxed and with the full k-points, the best other state lies 18.5 meV per Y higher. The list leaves out the state without moments, which lies at +60."]}}